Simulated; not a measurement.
{"material": "amorphous SiO₂/largely crystalline HfO₂ with an oxide layer of 75% Dy and 25% Rb", "family": "dipole layers between amorphous silica and largely crystalline hafnia", "design": {"dopant": "Rb", "codopant": "Dy", "share": 75}, "added_cations_1e14_per_cm2": {"Dy": 5.44, "Rb": 1.81}, "method": "Learned potentials made this structure. NEP89 quenched the two films, and PET-MAD relaxed them, and then, with every mass set to 25 u, melted the middle of the stack at 5000 K, held it at 3200 K for 4.5 ps, cooled it to 1400 K in 9 ps and then to 100 K, and relaxed it. r²SCAN in our DFT code at 500 eV (PAW, Γ point, dipole correction) then relaxed it for up to 12 steps, towards 0.12 eV/Å. Atoms tagged 0 stayed where the potentials put them, and those tagged 2 moved as one body. The undoped stacks' and crystalline oxides' values were calculated beforehand in our DFT code, with the same PAW files. A threshold shift is the vacuum step of a blank, which is the same stack with a layer of HfO₂, less this stack's. The learned potential is poor for open 4f shells, so it melted Y in place of Dy, and only the DFT relaxation tells the two apart. There Dy is trivalent, with its 4f electrons held in the core, so their levels are left out of the gap.", "check_against_measurements": "This method missed its check: for six elements, differences between mean shifts were 0.32 V off, where 0.25 was allowed and predicting no change gives 0.44. That supports a large change's direction, and not its size. The other quantities are unchecked. Measured with Dy alone, in other stacks: about −0.25 V from a 1 nm cap, of which an unknown share reached the interface (Van Elshocht et al., Journal of Vacuum Science and Technology B 27, 209, 2009). No measured shift was compared for Rb.", "limits": "There is no silicon channel, gate metal or fixed charge, and the layer was put at the interface by hand. The potentials have no explicit long-range electrostatics. PET-MAD's energies favour large dipoles more than r²SCAN's do, so it probably exaggerates differences between layers. The slab's free faces can set its gap. The melt's height is fixed by an assumed volume for each oxide, which the added thickness mostly repeats.", "note": "This is one small glass. Its step scatters from glass to glass by 0.6 to 1.2 V, depending on the layer, so only the mean of many is a prediction. A state's shares are as our DFT code divides it among the atoms, and another division would give other shares.", "caution": "Some of these results are doubtful; see the notes after them.", "zero_of_the_shifts": "The blank only adds HfO₂ to HfO₂, which should shift nothing, yet its vacuum step lies 0.26 ± 0.05 V from that of the stack with no layer, for an unknown cause. So the zero of these shifts is unsure by about that much, and those from the blank were mostly more negative than the measured ones.", "threshold_shift_of_all_cells_V": {"mean": -0.789, "standard_error": 0.092, "cells": 127, "mean_from_the_stack_with_no_layer": -0.521}, "r2SCAN": {"vacuum_step_hafnia_less_silica_eV": -0.018, "slab_gap_eV": 3.986, "highest_filled_state_shares": {"Si": 0.0, "O": 0.95, "Hf": 0.05, "Dy": 0.0, "Rb": 0.0}, "lowest_empty_state_shares": {"Si": 0.11, "O": 0.63, "Hf": 0.11, "Dy": 0.12, "Rb": 0.03}, "threshold_shift_V": -2.384, "largest_force_left_eV_per_angstrom": 0.094, "dopants": {"Dy": {"effective_coordination_number": 4.71, "oxygen_bond_angstrom": 2.252, "share_of_its_oxygens_on_Si": 0.46, "share_of_its_oxygens_on_Hf": 0.54}, "Rb": {"effective_coordination_number": 6.93, "oxygen_bond_angstrom": 2.956, "share_of_its_oxygens_on_Si": 0.93, "share_of_its_oxygens_on_Hf": 0.13}}, "Si_O_Si_bridges": 41, "oxygens_on_one_Si": 14, "O_O_bonds": 0}, "structure_from_the_learned_potentials": {"cell_angstrom": [10.5, 10.5, 29.0], "elements": "Si O O O O O Si Si Si O O Si O O O O Si O Si O O Si Si O O O Si O O Si O O Si Si O Si O Si O O Si Si Si O O O O O Si O O O O O O O O O Si O O O Si O Si O Si O O O Si O Hf Hf Hf O O O O O O O O O O O O Hf Hf Hf O O Hf Hf Hf O Hf Hf O Hf Hf O O O O O Hf O O O Hf Hf O Hf O O O Hf O Hf O O O O O O O O Hf O O O O O O Hf Hf Hf O Hf O O O O O Dy O O Dy Dy Rb Dy Dy O O O O O O Dy Rb O", "tags": "111000101110100101011000000101000111100011001001010100101011011010010101222211222112211111121122212121211122111121112212211112222212212122211122111111111111111111", "positions_angstrom": [[9.287, 5.436, 11.271], [8.894, 5.123, 9.728], [4.183, 0.392, 9.357], [1.648, 9.165, 5.48], [3.771, 7.743, 5.102], [7.476, 1.032, 5.743], [1.102, 1.902, 12.949], [8.667, 5.42, 8.156], [8.53, 4.752, 13.922], [0.177, 0.602, 12.584], [6.335, 0.992, 10.17], [5.131, 8.196, 5.889], [10.044, 8.849, 11.661], [7.151, 5.95, 8.036], [3.136, 3.356, 7.046], [3.964, 5.843, 14.49], [9.757, 3.975, 6.134], [7.234, 5.723, 14.117], [4.71, 3.02, 7.018], [2.783, 4.708, 12.018], [1.882, 4.199, 9.359], [0.182, 9.459, 6.096], [2.316, 7.725, 5.799], [6.136, 0.165, 7.766], [9.752, 8.157, 5.759], [8.655, 4.036, 7.323], [6.038, 0.501, 6.206], [1.931, 9.767, 10.855], [9.465, 2.635, 5.329], [1.635, 4.21, 10.997], [4.958, 1.707, 6.08], [1.26, 6.576, 5.379], [10.224, 6.617, 5.944], [3.129, 8.68, 11.103], [4.418, 2.683, 11.056], [4.904, 1.809, 9.862], [9.952, 5.642, 14.068], [5.891, 5.716, 7.048], [1.317, 1.88, 8.347], [0.708, 3.971, 6.851], [5.721, 10.253, 9.234], [3.778, 4.807, 15.774], [0.189, 0.71, 8.506], [9.818, 6.382, 7.515], [7.398, 9.26, 12.016], [0.458, 9.828, 7.672], [9.933, 0.17, 5.38], [6.137, 8.807, 9.837], [9.016, 1.282, 6.097], [1.184, 2.729, 11.514], [6.062, 6.858, 5.874], [10.285, 0.424, 10.022], [9.345, 1.273, 7.717], [4.539, 5.926, 7.939], [3.513, 7.745, 9.766], [2.402, 7.455, 7.409], [8.621, 6.855, 11.651], [9.585, 5.311, 5.206], [0.412, 10.134, 11.284], [2.523, 1.187, 13.328], [4.741, 8.423, 7.46], [4.496, 9.451, 11.636], [8.704, 8.309, 12.413], [5.104, 2.772, 8.562], [5.952, 8.694, 11.492], [5.697, 9.625, 5.383], [1.774, 3.389, 7.916], [0.434, 5.343, 11.346], [5.662, 4.224, 6.448], [5.218, 4.55, 16.443], [3.788, 7.325, 8.216], [5.764, 7.305, 12.266], [4.408, 4.519, 23.458], [7.908, 9.772, 23.476], [6.157, 1.855, 22.361], [7.908, 0.74, 22.084], [2.515, 7.51, 20.145], [1.648, 1.291, 16.017], [6.159, 8.477, 23.845], [4.409, 3.266, 21.873], [7.911, 8.521, 21.891], [6.104, 9.072, 18.541], [5.697, 2.359, 14.077], [6.155, 5.666, 23.89], [6.154, 0.42, 23.897], [8.218, 6.968, 18.093], [6.36, 4.26, 19.3], [2.67, 6.383, 18.43], [0.968, 8.663, 19.786], [5.166, 9.048, 16.677], [6.371, 7.479, 16.09], [4.408, 0.739, 22.076], [5.659, 6.991, 14.311], [0.761, 3.284, 19.807], [4.407, 9.773, 23.473], [0.907, 0.74, 22.077], [0.907, 4.52, 23.463], [7.933, 3.105, 19.73], [4.41, 8.519, 21.889], [6.731, 0.525, 18.546], [7.906, 4.519, 23.461], [2.443, 5.217, 16.632], [2.657, 0.423, 23.894], [7.717, 2.215, 17.937], [1.533, 10.367, 19.071], [3.025, 3.508, 15.105], [2.659, 7.109, 22.37], [9.654, 3.227, 23.836], [9.701, 2.052, 20.27], [1.186, 7.962, 14.821], [4.546, 3.228, 19.68], [1.11, 3.393, 15.994], [9.66, 8.479, 23.846], [7.797, 8.273, 19.694], [10.281, 5.095, 16.706], [8.334, 10.138, 19.24], [7.908, 5.994, 22.078], [9.657, 1.858, 22.365], [4.158, 7.365, 17.556], [9.659, 7.11, 22.371], [2.659, 5.668, 23.891], [0.823, 7.539, 18.037], [6.201, 1.802, 20.188], [9.721, 7.508, 20.185], [2.62, 2.38, 20.151], [2.659, 3.228, 23.829], [0.903, 3.267, 21.879], [9.659, 0.422, 23.898], [2.658, 1.856, 22.359], [7.907, 3.267, 21.876], [4.356, 1.958, 18.133], [9.657, 5.668, 23.891], [0.909, 5.992, 22.077], [8.329, 3.47, 14.862], [0.908, 8.518, 21.889], [9.968, 5.972, 18.47], [0.908, 9.774, 23.472], [6.158, 7.11, 22.369], [6.156, 3.225, 23.83], [2.517, 1.06, 17.844], [9.346, 4.47, 19.57], [6.319, 7.067, 20.237], [4.409, 5.992, 22.072], [2.658, 8.48, 23.843], [4.517, 8.738, 14.702], [6.57, 2.679, 15.947], [2.603, 7.765, 12.288], [0.554, 2.9, 14.083], [5.932, 6.161, 18.213], [9.79, 7.242, 15.534], [7.871, 1.564, 12.506], [1.761, 6.279, 13.417], [2.499, 9.812, 14.822], [6.214, 0.365, 16.588], [8.607, 4.34, 12.27], [8.764, 8.301, 13.993], [1.176, 2.746, 17.908], [3.965, 5.029, 19.071], [3.35, 9.99, 16.822], [3.962, 2.833, 13.144], [5.698, 5.149, 10.602], [1.218, 5.173, 19.305]]}, "structure_after_r2SCAN": {"cell_angstrom": [10.5, 10.5, 29.0], "elements": "Si O O O O O Si Si Si O O Si O O O O Si O Si O O Si Si O O O Si O O Si O O Si Si O Si O Si O O Si Si Si O O O O O Si O O O O O O O O O Si O O O Si O Si O Si O O O Si O Hf Hf Hf O O O O O O O O O O O O Hf Hf Hf O O Hf Hf Hf O Hf Hf O Hf Hf O O O O O Hf O O O Hf Hf O Hf O O O Hf O Hf O O O O O O O O Hf O O O O O O Hf Hf Hf O Hf O O O O O Dy O O Dy Dy Rb Dy Dy O O O O O O Dy Rb O", "tags": "111000101110100101011000000101000111100011001001010100101011011010010101222211222112211111121122212121211122111121112212211112222212212122211122111111111111111111", "positions_angstrom": [[9.347, 5.338, 11.244], [8.943, 5.063, 9.695], [4.15, 0.354, 9.291], [1.648, 9.165, 5.48], [3.771, 7.743, 5.102], [7.476, 1.032, 5.743], [1.203, 1.789, 12.885], [8.667, 5.42, 8.156], [8.545, 4.602, 13.826], [0.24, 0.506, 12.559], [6.274, 0.957, 10.172], [5.131, 8.196, 5.889], [10.02, 8.791, 11.543], [7.151, 5.95, 8.036], [3.136, 3.356, 7.046], [4.023, 5.633, 14.363], [9.757, 3.975, 6.134], [7.19, 5.499, 13.86], [4.71, 3.02, 7.018], [2.821, 4.641, 12.025], [1.907, 4.185, 9.351], [0.182, 9.459, 6.096], [2.316, 7.725, 5.799], [6.136, 0.165, 7.766], [9.752, 8.157, 5.759], [8.655, 4.036, 7.323], [6.038, 0.501, 6.206], [1.934, 9.676, 10.796], [9.465, 2.635, 5.329], [1.695, 4.14, 10.996], [4.958, 1.707, 6.08], [1.26, 6.576, 5.379], [10.224, 6.617, 5.944], [3.121, 8.598, 11.115], [4.299, 2.625, 10.991], [4.849, 1.766, 9.825], [9.893, 5.568, 14.021], [5.891, 5.716, 7.048], [1.317, 1.88, 8.347], [0.708, 3.971, 6.851], [5.692, 10.222, 9.216], [3.931, 4.624, 15.673], [0.189, 0.71, 8.506], [9.818, 6.382, 7.515], [7.389, 9.137, 11.942], [0.458, 9.828, 7.672], [9.933, 0.17, 5.38], [6.119, 8.765, 9.767], [9.016, 1.282, 6.097], [1.243, 2.64, 11.459], [6.062, 6.858, 5.874], [10.293, 0.409, 10.015], [9.345, 1.273, 7.717], [4.539, 5.926, 7.939], [3.508, 7.682, 9.771], [2.402, 7.455, 7.409], [8.657, 6.748, 11.604], [9.585, 5.311, 5.206], [0.428, 10.062, 11.24], [2.616, 1.05, 13.224], [4.741, 8.423, 7.46], [4.503, 9.374, 11.594], [8.716, 8.216, 12.326], [5.104, 2.772, 8.562], [5.942, 8.595, 11.417], [5.697, 9.625, 5.383], [1.774, 3.389, 7.916], [0.486, 5.269, 11.342], [5.662, 4.224, 6.448], [5.4, 4.415, 16.281], [3.788, 7.325, 8.216], [5.753, 7.173, 12.112], [4.704, 4.312, 23.278], [8.204, 9.565, 23.296], [6.454, 1.648, 22.181], [8.204, 0.533, 21.904], [2.816, 7.334, 19.987], [1.819, 1.012, 15.916], [6.456, 8.27, 23.665], [4.705, 3.059, 21.693], [8.208, 8.314, 21.711], [6.38, 8.837, 18.337], [5.794, 2.136, 13.98], [6.452, 5.46, 23.711], [6.451, 0.214, 23.717], [8.572, 6.85, 17.802], [6.664, 4.031, 19.019], [2.964, 6.199, 18.309], [1.25, 8.462, 19.626], [5.386, 8.858, 16.497], [6.602, 7.303, 15.852], [4.704, 0.532, 21.896], [5.692, 6.81, 14.159], [1.042, 3.094, 19.662], [4.704, 9.566, 23.293], [1.204, 0.533, 21.897], [1.204, 4.314, 23.283], [8.225, 2.879, 19.539], [4.706, 8.312, 21.71], [6.958, 0.311, 18.371], [8.203, 4.312, 23.282], [2.612, 5.064, 16.52], [2.954, 0.216, 23.714], [7.985, 1.956, 17.759], [1.807, 10.167, 18.924], [3.219, 3.257, 15.119], [2.956, 6.902, 22.19], [9.951, 3.02, 23.656], [9.991, 1.851, 20.082], [1.18, 7.831, 14.819], [4.848, 3.032, 19.498], [1.282, 3.241, 15.944], [9.957, 8.272, 23.667], [8.097, 8.075, 19.502], [10.514, 4.824, 16.568], [8.578, 9.946, 19.072], [8.205, 5.788, 21.898], [9.953, 1.651, 22.185], [4.424, 7.152, 17.364], [9.956, 6.903, 22.191], [2.956, 5.461, 23.711], [1.126, 7.33, 17.907], [6.483, 1.607, 20.014], [9.996, 7.283, 20.006], [2.922, 2.163, 19.948], [2.955, 3.021, 23.649], [1.2, 3.06, 21.699], [9.955, 0.216, 23.718], [2.954, 1.649, 22.18], [8.204, 3.06, 21.696], [4.677, 1.783, 17.922], [9.954, 5.461, 23.711], [1.206, 5.785, 21.897], [8.363, 3.335, 14.779], [1.204, 8.311, 21.709], [10.269, 5.768, 18.315], [1.204, 9.567, 23.292], [6.455, 6.903, 22.19], [6.453, 3.018, 23.65], [2.784, 0.868, 17.711], [9.619, 4.27, 19.401], [6.644, 6.836, 20.023], [4.706, 5.785, 21.892], [2.954, 8.273, 23.663], [4.626, 8.548, 14.566], [6.636, 2.466, 15.88], [2.594, 7.716, 12.324], [0.708, 2.803, 14.028], [6.215, 5.973, 18.012], [9.708, 7.174, 15.491], [7.958, 1.408, 12.463], [1.767, 6.176, 13.446], [2.571, 9.646, 14.776], [6.435, 0.154, 16.412], [8.698, 4.183, 12.181], [8.806, 8.243, 13.9], [1.45, 2.528, 17.785], [4.269, 4.841, 18.917], [3.59, 9.798, 16.706], [4.05, 2.7, 13.121], [5.804, 4.974, 10.605], [1.5, 4.974, 19.149]]}, "notes_on_the_results": {"known_limit": "Where our DFT code holds a lanthanide's 4f shell in the core, it uses pslibrary's PAW files with an added f projector. That projector was set by agreement with VASP, so a repeat in VASP isn't wholly independent. "}, "run_times": ["melt and quench of 2 cells with the learned potential PET-MAD, 64 runs (162 atoms): 2,013 to 7,165 s each on 4 vCPUs (AMD EPYC, Intel Xeon).", "r²SCAN relaxation in our DFT code, 127 runs (162 atoms): 134 to 1,082 s each on 16 vCPUs (AMD EPYC, Intel Xeon).", "HSE06 single point in our DFT code, 4 runs (162 atoms): 441 to 840 s each on 16 vCPUs (AMD EPYC, Intel Xeon)."]}